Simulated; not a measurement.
{"material": "amorphous Sb₂₀Ge₁₅Se₆₅", "nominal_atomic_percent": {"Ge": 15.0, "Sb": 20.0, "Se": 65.0}, "how_its_cells_were_made": "A learned potential (a NEP) cooled 6 melts of about 100 atoms (starting temperature 1200 K) at 0.7 K/ps, under 0.3 GPa, and another, PET-MAD, annealed them. VASP, in r²SCAN+rVV10 without spin, then relaxed each glass's atoms and volume at 0 K. The melts were cooled under a load, which was chosen to bring six trial glasses near their measured densities. So fast a quench leaves more disorder than a real glass has, and the composition may really crystallise or unmix.", "cell": "Number 4 of 6. One cell's values scatter about the glass's.", "atoms_in_the_cell": {"Ge": 15, "Sb": 20, "Se": 65}, "structure": {"method": "A learned potential's quench, last relaxed in r²SCAN+rVV10 by our DFT code.", "cubic_cell_side_angstrom": 14.463, "positions_angstrom": {"Ge": [[13.12, 1.98, 8.82], [5.83, 2.53, 1.87], [0.76, 13.55, 14.08], [3.25, 12.25, 2.0], [4.67, 0.01, 4.31], [8.97, 3.12, 12.49], [7.39, 6.17, 7.37], [6.87, 9.46, 5.61], [8.97, 9.91, 2.6], [14.1, 8.7, 12.67], [0.4, 6.18, 14.35], [2.05, 10.33, 9.94], [1.31, 2.73, 6.5], [11.72, 9.08, 9.79], [7.12, 9.42, 13.95]], "Sb": [[9.75, 11.8, 5.53], [12.61, 0.88, 12.33], [4.58, 9.91, 12.4], [12.31, 0.2, 5.33], [12.24, 13.25, 1.18], [3.9, 5.34, 6.61], [11.45, 5.34, 8.14], [9.9, 3.12, 4.19], [4.5, 5.55, 13.99], [1.78, 2.17, 10.73], [5.21, 0.16, 8.35], [5.24, 2.85, 11.33], [0.7, 5.25, 4.45], [8.84, 0.73, 0.93], [5.21, 8.89, 8.7], [11.07, 6.29, 12.08], [9.66, 6.97, 4.74], [0.67, 10.26, 3.45], [13.59, 10.09, 7.14], [8.65, 1.22, 9.18]], "Se": [[12.52, 5.43, 2.7], [12.67, 12.24, 4.73], [1.25, 10.39, 12.22], [9.06, 4.5, 7.55], [7.11, 11.69, 6.13], [5.93, 6.37, 9.18], [3.67, 2.87, 13.91], [13.99, 0.72, 0.84], [8.17, 1.05, 11.73], [0.54, 2.63, 4.27], [9.84, 14.33, 6.15], [10.77, 3.84, 11.14], [7.44, 4.94, 12.39], [11.94, 9.54, 12.13], [4.24, 0.53, 11.18], [3.09, 13.46, 14.41], [3.64, 2.68, 6.71], [1.43, 2.96, 13.27], [5.38, 12.72, 2.88], [1.47, 13.08, 3.55], [13.71, 8.11, 8.93], [5.93, 11.51, 13.97], [10.87, 9.0, 3.71], [11.08, 13.45, 13.3], [6.39, 1.15, 0.03], [6.34, 2.51, 8.68], [14.19, 11.62, 0.55], [0.83, 11.65, 8.42], [6.03, 4.87, 1.58], [11.88, 0.24, 9.85], [11.95, 6.66, 5.91], [10.08, 2.84, 0.1], [9.99, 7.4, 9.93], [2.8, 8.15, 9.36], [13.72, 8.19, 0.51], [11.86, 2.9, 7.05], [6.29, 5.3, 5.48], [7.4, 13.43, 9.15], [13.62, 4.35, 0.89], [8.94, 6.35, 13.55], [2.89, 9.92, 2.04], [8.48, 8.32, 7.08], [1.24, 8.98, 5.53], [7.8, 1.78, 3.19], [5.49, 8.07, 0.51], [2.47, 6.33, 1.01], [6.34, 0.49, 5.85], [4.67, 8.81, 6.15], [11.19, 10.95, 8.58], [2.76, 13.57, 5.46], [11.47, 1.53, 2.99], [3.3, 4.26, 10.36], [13.99, 3.64, 10.25], [0.24, 13.83, 11.8], [6.98, 9.04, 11.61], [7.06, 8.7, 3.35], [3.22, 5.63, 4.15], [9.08, 12.21, 2.98], [0.51, 0.87, 7.78], [9.35, 9.51, 0.3], [3.89, 1.9, 3.04], [10.14, 5.2, 2.46], [4.01, 11.61, 10.38], [0.66, 4.97, 7.07], [0.38, 6.55, 11.97]]}}, "density": {"method": "The volume that VASP's r²SCAN+rVV10 gave after the learned potential's quench.", "known_error": "It was about 4% under the measured density in 32 chalcogenide glasses and films.", "g_per_cm3": 4.75}, "thermal_conductivity": {"method": "Calculated by the harmonic theory of Allen and Feldman, in r²SCAN+rVV10 without spin, by our plane-wave PAW DFT code. That relaxed the cell's atoms again at its volume, to 0.003 eV/Å, and found its force constants by perturbation theory, at 300 eV and Γ. They were interpolated to 4×4×4 wavevectors, with the long-ranged forces of the Born charges. A mode's diffusivity sums its couplings to the others by the heat flux, and we gave that sum's delta function a Gaussian's standard deviation of 0.37 meV, which is four spacings of the lower half of the modes. The modes have Bose–Einstein statistics, and the structure is frozen at every temperature. Anharmonicity, the long free paths of sound waves, any electrons' heat and a film's interfaces are left out.", "known_error": "It usually reads low, and it failed its check on changes. For about 35 chalcogenide glasses and films at room temperature, it gave a median of about 0.75 of the measured value, and 0.6 to 1.15 for eight in ten. Most bulk selenides read about 0.7, as did Ge₂Sb₂Te₅, the best-measured film, while one laboratory's films and two Te-rich glasses mostly read high. It followed the changes among bulk Ge–Ga–Se glasses, but among like tellurides it did worse than assuming none. Other temperatures are unchecked, and many such glasses soften or crystallise below 600 K.", "at_300_k_w_per_m_k": 0.145, "along_x_y_and_z_at_300_k_w_per_m_k": [0.154, 0.114, 0.169], "by_temperature_w_per_m_k": {"100 K": 0.132, "150 K": 0.139, "200 K": 0.143, "250 K": 0.145, "300 K": 0.145, "400 K": 0.146, "500 K": 0.147, "600 K": 0.147}}, "dielectric_response": {"method": "Perturbation theory in r²SCAN+rVV10 by our DFT code, on one shifted k-point, with the ions' part from the harmonic modes at Γ. One soft mode can dominate that part in a cell.", "known_error": "These weren't checked against measurements, and defect levels in a quenched cell's gap can inflate them. In 99 chalcogenide cells the electronic constant was a median 6% above that of a method in VASP, and the static one 9%.", "electronic_dielectric_constant": 8.49, "static_dielectric_constant": 16.2, "mean_born_charges_e": {"Ge": 2.59, "Sb": 2.99, "Se": -1.52}}, "run_times": ["r²SCAN+rVV10 relaxation, perturbation theory with a field and Allen–Feldman sums in our DFT code (100 atoms): 1,054 s on 16 vCPUs (AMD EPYC)."]}